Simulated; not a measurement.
{"formula": "As2TeSe2", "space_group": "C2/m", "property": "spin–orbit splittings at the band edges", "method": {"name": "r²SCAN with spin–orbit coupling", "program": "dft", "known_error": "In our tests on 11 semiconductors with no atom heavier than tellurium, r²SCAN's split-off energies were typically 5% under the measured ones (in Carrier and Wei, arXiv:cond-mat/0403409), while its gaps are usually too narrow, and its spin splittings have had only one test against measurement (Sakano et al., arXiv:1205.3005)."}, "notes": ["The bands, and so the gap, were made self-consistent with spin–orbit coupling, with no atom moved.", "The crystal has an inversion, which with time reversal keeps every level twofold, so no band's spins are split.", "Coordinates of k are in the reciprocal axes of the conventional cell.", "The remaining notes are on the crystal's structure and ground state.", "Without spin–orbit coupling, a narrow gap in r²SCAN+rVV10 of a compound of Sb, Te, Hg or Tl can be too wide as well as too narrow."], "structure": {"cell": {"a": 14.327, "b": 3.842, "c": 9.507, "beta": 94.86}, "sites": [["As", "4i", 0.1178, 0, 0.4333], ["As", "4i", 0.2952, 0, 0.8632], ["Te", "4i", 0.4738, 0, 0.7213], ["Se", "4i", 0.1373, 0, 0.9653], ["Se", "4i", 0.2662, 0, 0.3298]], "relaxed_in": "r²SCAN+rVV10", "starting_structure": "a calculated one, made by putting other elements into a structure from the Materials Project or the Crystallography Open Database and relaxing it with the learned potential PET-OMat"}, "values": {"r²SCAN_gap_without_the_coupling_eV": 0.73, "r²SCAN_gap_with_the_coupling_eV": 0.67, "valence_top_at": "near k = (0.04, 0, 0.29)", "conduction_bottom_at": "near k = (0.75, 0, −0.46)", "valence_spin_splitting_meV": 0, "valence_spin_splitting_coefficient_α_eV_Å": 0, "conduction_spin_splitting_meV": 0, "conduction_spin_splitting_coefficient_α_eV_Å": 0}, "measured": ["Measured on As2Se2Te (amorphous): optical gap 1.01 eV (optical absorption edge).", "Measured on As2Se2Te (amorphous): optical gap 1.0 eV (298 K, glass; edge at 15% transmission, 0.178 cm thick (absorption about 8 cm-1), optical transmission).", "Measured on As2Se2Te (amorphous): optical gap 1.0 eV (298 K, photon energy where absorption coefficient is about 8 cm-1, optical transmission)."], "ground_state": {"method": "r²SCAN+rVV10", "program": "dft", "energy_above_hull_meV_per_atom": 2, "magnetic_order": "none"}, "notes_on_the_results": {"notes": ["Without the coupling, neither edge is a threefold level that lies clear of the other bands, so no split-off energy is given."]}, "run_times": {"this_property": ["r²SCAN single point, 2 runs (10 atoms): 8 s (40 k-points) and 13 s (144 k-points) on 4 vCPUs (AMD EPYC).", "r²SCAN single point with band energies (10 atoms, 108 k-points, bands at 158 k-points): 12 s on 16 vCPUs (AMD EPYC).", "r²SCAN single point with band energies, 3 runs (10 atoms, 108 k-points): from 11 s (bands at 11 k-points) to 15 s (bands at 27 k-points) on 4 vCPUs (AMD EPYC), summing to 39 s.", "r²SCAN+SOC single point with band energies (10 atoms, 60 k-points, with a search for the band edges over many further k-points): 19 s on 16 vCPUs (AMD EPYC).", "Together these used 12 vCPU-minutes."]}}